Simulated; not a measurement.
{"formula": "Li2PdGa", "space_group": "F-43m", "property": "shifts of the vibrations at Γ with pressure", "method": {"name": "harmonic modes at Γ, from force constants by perturbation theory in r²SCAN, in cells with 2% less and more volume, with the shape and atoms relaxed", "program": "The DFT code, with our own scripts for the modes and their slopes", "known_error": "In our only test on a metal, Sb, the slope was nearly twice the measured one, while in 14 insulators without moments, half of 62 measured slopes, all under 10 cm⁻¹ per GPa, were met within 0.4."}, "notes": ["A Grüneisen parameter is −d ln ν/d ln V, and a slope is that times the frequency over the bulk modulus, both at zero pressure and 0 K.", "In our tests, two codes' Grüneisen parameters differed by up to 0.15 for lines above 170 cm⁻¹, and mostly by up to 0.4 for those from 90 to 150, and none under 90 was compared. For a line near 90 cm⁻¹ that pressure softens fast, they were −5.9 and −4.4.", "In our tests on 20 non-magnetic metals in r²SCAN, 1.5 times the k-points along each axis changed the highest line's Grüneisen parameter by 3% or less in 18, and by 10 and 14% in the other two.", "The k-points can move a metal's low modes far: in our tests a denser mesh raised one by half in one metal, and made a large imaginary one real in another."], "caution": "Some of these results are doubtful; see the notes after them.", "structure": {"cell": {"a": 6.045}, "sites": [["Li", "4a", 0, 0, 0], ["Li", "4c", 0.25, 0.25, 0.25], ["Pd", "4b", 0.5, 0.5, 0.5], ["Ga", "4d", 0.75, 0.75, 0.75]], "relaxed_in": "r²SCAN", "starting_structure": "a calculated one from the Materials Project"}, "values": {"highest_mode_slope_cm-1_per_GPa": 6.6, "highest_mode_gruneisen_parameter": 1.17, "least_gruneisen_parameter_of_modes_from_50_cm-1": 1.17, "modes": [{"frequency_cm-1": 152, "symmetry": "T2", "allowed_in": "Raman and infrared", "gruneisen_parameter": 2.5, "slope_cm-1_per_GPa": 5.1, "kinetic_energy_and_motion": "Ga 55%, Pd 42%"}, {"frequency_cm-1": 307, "symmetry": "T2", "allowed_in": "Raman and infrared", "gruneisen_parameter": 1.59, "slope_cm-1_per_GPa": 6.6, "kinetic_energy_and_motion": "Li 91%"}, {"frequency_cm-1": 421, "symmetry": "T2", "allowed_in": "Raman and infrared", "gruneisen_parameter": 1.17, "slope_cm-1_per_GPa": 6.6, "kinetic_energy_and_motion": "Li 99%"}], "bulk_modulus_GPa": 75}, "ground_state": {"method": "r²SCAN", "program": "dft", "energy_above_hull_meV_per_atom": 0, "magnetic_order": "none"}, "notes_on_the_results": {"notes": ["If it's really a metal, free electrons largely hide the infrared lines.", "A separate calculation of its harmonic spectrum, by frozen waves, found no imaginary mode at its own wavevectors."]}, "run_times": {"this_property": ["r²SCAN relaxation in a fixed cell, 3 runs (4 atoms, 16×16×16 k-mesh, 1 step): 12 to 13 s each on 4 vCPUs (Intel Xeon), summing to 37 s.", "r²SCAN DFPT Γ-point phonons with their ground state, 3 runs (4 atoms, 15×15×15 k-mesh): 56 s to 1.7 min each on 16 vCPUs, summing to 4.3 min.", "Together these used 71 vCPU-minutes."]}}